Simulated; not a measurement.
{"formula": "Sr2BiTaO6", "space_group": "P4mm", "property": "spin–orbit splittings at the band edges", "method": {"name": "r²SCAN with spin–orbit coupling", "program": "dft", "known_error": "In our tests on 11 semiconductors with no atom heavier than tellurium, r²SCAN's split-off energies were typically 5% under the measured ones (in Carrier and Wei, arXiv:cond-mat/0403409), while its gaps are usually too narrow, and its spin splittings have had only one test against measurement (Sakano et al., arXiv:1205.3005)."}, "notes": ["The bands, and so the gap, were made self-consistent with spin–orbit coupling, with no atom moved.", "Coordinates of k are in the reciprocal axes of the conventional cell.", "The remaining notes are on the crystal's structure and ground state.", "With spin–orbit coupling a gap in r²SCAN is usually too narrow, so it needn't be nearer the real one than the gap without."], "structure": {"cell": {"a": 5.854, "c": 4.704}, "sites": [["Sr", "2c", 0.5, 0, 0], ["Bi", "1a", 0, 0, 0.4229], ["Ta", "1b", 0.5, 0.5, 0.4256], ["O", "1a", 0, 0, 0.8958], ["O", "1b", 0.5, 0.5, 0.8178], ["O", "4d", 0.2728, 0.2728, 0.3161]], "relaxed_in": "r²SCAN", "starting_structure": "a calculated one from the Alexandria database"}, "values": {"r²SCAN_gap_without_the_coupling_eV": 2.47, "r²SCAN_gap_with_the_coupling_eV": 1.69, "valence_top_at": "near k = (0.46, 0.46, 0.5)", "conduction_bottom_at": "near k = (0.04, 0, 0.5)", "valence_spin_splitting_meV": 4, "valence_spin_splitting_coefficient_α_eV_Å": "under 0.05", "conduction_spin_splitting_meV": 37, "conduction_spin_splitting_coefficient_α_eV_Å": 0.42}, "ground_state": {"method": "r²SCAN", "program": "dft", "energy_above_hull_meV_per_atom": 129, "magnetic_order": "none"}, "notes_on_the_results": {"notes": ["Without the coupling, neither edge is a threefold level that lies clear of the other bands, so no split-off energy is given.", "Spins at the valence edge: the band's two branches lie 4.4 meV apart. The edge lies 0.063 Å⁻¹ from A, where time reversal makes them meet, and under 1 meV higher than the band there. Near A they have no splitting that is linear in k, or one with a coefficient under 0.05 eV Å. The fit gives about 0.035, which is too small to be resolved here.", "Spins at the conduction edge: the band's two branches lie 37 meV apart. The edge lies 0.045 Å⁻¹ from Z, where time reversal makes them meet, and 12 meV lower than the band there. Near Z they part by 2αk, with a linear coefficient α of 0.42 eV Å across [0 0 1] and next to nothing along it. The spins circle round the point at right angles to k, in Rashba's pattern. Their component along any one axis makes up at most 50% of their squared length, with each direction of k weighted by its splitting squared. Rashba's pattern makes up 100% of the spins' squared length, with the same weights.", "The remaining notes are on the crystal's structure and ground state.", "Without spin–orbit coupling, a wide gap in r²SCAN of an oxide of Bi is typically within about 10% of the measured edge of absorption."]}, "run_times": {"this_property": ["r²SCAN+SOC single point with band energies (10 atoms, 54 k-points, with a search for the band edges over many further k-points): 21 s on 16 vCPUs (Intel Xeon)."]}}